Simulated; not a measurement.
{"formula": "Ag2Al2Se3S", "space_group": "C2", "property": "self-trapping of a carrier as a small polaron", "of": {"carrier": "hole"}, "method": {"name": "r²SCAN supercell at one k-point, searched from several distortions in PBEsol, with the carrier's self-interaction avoided by taking its energy from an orbital of the distorted, neutral cell and its forces from a run with a twentieth of it", "program": "VASP 6.6.1, with our DFT code for the permittivities", "known_error": "In 34 cases in oxides and halides, of which only three were free holes, it agreed with measurement on whether a carrier traps itself."}, "notes": ["A starting distortion around a single atom was calculated for Se, Ag and S, and for no other element.", "Only a few of the crystal's bonds and sites were distorted, so a trap elsewhere isn't ruled out.", "The remaining notes are on the crystal's structure and ground state.", "r²SCAN puts Cu's and Ag's filled d levels too high, so such a compound's gap is typically 0.6 to 1.1 eV too narrow, and can close."], "structure": {"cell": {"a": 12.223, "b": 5.982, "c": 5.883, "beta": 118.28}, "sites": [["Ag", "4c", 0.1158, 0, 0.8415], ["Al", "4c", 0.1233, 0.489, 0.3775], ["Se", "2a", 0, 0.7069, 0], ["Se", "4c", 0.2539, 0.7348, 0.7204], ["S", "2b", 0, 0.296, 0.5]], "relaxed_in": "r²SCAN", "starting_structure": "a calculated one from the Open Quantum Materials Database"}, "values": {"trapping_energy_eV": 0.0}, "ground_state": {"method": "r²SCAN", "program": "our DFT code", "energy_above_hull_meV_per_atom": 3, "magnetic_order": "none"}, "notes_on_the_results": {"notes": ["The supercell has 48 atoms, and its images lie 10.9 Å apart. In that cell, at one mean-value k-point, away from Γ, VASP relaxed six starting distortions with PBEsol, in which none bound the hole, and then the likeliest of them with r²SCAN. In r²SCAN, at that k-point, the undistorted cell's highest filled orbital is 45% on Ag, 44% on Se and 11% on S, counting only what lies within spheres about the atoms.", "No self-trapped hole was found. From the likeliest starting structure it spread too far to count as localised in both functionals, even when the forces that it exerts on the atoms were artificially increased. So the trapping energy is given as 0. A large polaron, wider than the cell, isn't ruled out."]}, "run_times": {"this_property": ["Our DFT code, r²SCAN single point (8 atoms, 60 k-points): 11 s on 4 vCPUs (AMD EPYC).", "Our DFT code, r²SCAN DFPT Γ-point phonons, permittivity and Born charges with their ground state (8 atoms, 75 k-points, further k-points of its own for the field's response): 47 s on 16 vCPUs (AMD EPYC).", "pydefect, finite-size charge corrections, 3 runs: 2 to 3 s each on 4 vCPUs (AMD EPYC), summing to 8 s."]}}